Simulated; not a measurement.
{"formula": "K2NaAlP2", "space_group": "Ibam", "property": "lattice thermal conductivity", "of": {"temperature_K": 300}, "method": {"name": "the phonons' Boltzmann equation with three-phonon, four-phonon and isotope scattering, and wave-like tunnelling between branches, on forces from r²SCAN+rVV10", "program": "The DFT code, phono3py 4.13 and FourPhonon 1.3, with our own scripts for the force constants", "known_error": "In our test of r²SCAN near 300 K on 44 crystals that are bonded in three dimensions, it lay typically 13% above single crystals' measured values and 50% above polycrystals', and one in ten was off by a factor of 2."}, "notes": ["The crystal is taken as perfectly ordered, and any mixing of its elements on one kind of site, as in a solid solution, would usually lower the conductivity, and greatly if their masses differ widely.", "The conductivity is a mean over directions, for the perfect lattice as it is at 0 K, whether or not that survives to this temperature.", "The force constants were fitted to the forces in 118 randomly displaced supercells, with Born charges found by perturbation theory with r²SCAN.", "The strongest bonds set the cubic forces' share, which says little of a loosely held atom.", "The carriers' medians are weighted by the heat that each mode carries, and that of the free path needn't be the product of the other two. These medians follow whichever modes still carry the heat, so more scattering can raise them.", "The carriers' speed along a direction is only its part that way, and the figures that name no direction are of the mean.", "Branches are counted from the lowest at each wavevector.", "The phonons' mesh has 810 wavevectors, and a listed mode's share of the heat is that of all its equivalent wavevectors together. The modes nearest Γ also stand for the longer waves that the mesh misses, so their shares, and those of the lowest frequencies, depend on the mesh.", "Tunnelling between branches is in the conductivity, and is left out of the shares of the heat and of the medians.", "Wavevectors q are in the reciprocal axes of the conventional cell. After ≡ comes the shortest equivalent one.", "The remaining notes are on the crystal's structure and ground state.", "The gap in r²SCAN+rVV10 is typically 20 to 30% too narrow, by our tests."], "values": {"conductivity_W_per_m_K": 3.0, "conductivity_by_axis_W_per_m_K": {"a": 3.0, "b": 1.9, "c": 4.2}, "isotopically_pure_conductivity_W_per_m_K": 3.0, "conductivity_in_100_nm_grains_W_per_m_K": 2.2, "conductivity_by_axis_within_one_100_nm_grain_W_per_m_K": {"a": 2.2, "b": 1.4, "c": 3.2}, "frequency_below_which_heat_is_carried_in_100_nm_grains_cm-1": {"50%": 68, "90%": 202}, "percent_of_heat_by_the_lowest_three_branches_in_100_nm_grains": 59, "lattice_thermal_diffusivity_mm2_per_s": 2.0, "isochoric_heat_capacity_MJ_per_m3_K": 1.54, "heat_carriers": {"median_free_path_nm": 25, "median_speed_km_per_s": 2.6, "median_lifetime_ps": 8.2, "percent_of_heat_capacity_that_carries_half_the_heat": 1.4}, "heat_carriers_along_the_best_direction": {"median_speed_km_per_s": 2.2, "median_lifetime_ps": 7.1, "percent_of_heat_capacity_that_carries_half_the_heat": 1.1}, "heat_carriers_along_the_worst_direction": {"median_speed_km_per_s": 1.8, "median_lifetime_ps": 9.8, "percent_of_heat_capacity_that_carries_half_the_heat": 0.47}, "frequency_below_which_heat_is_carried_cm-1": {"50%": 55, "90%": 176}, "percent_of_heat_by_frequency_cm-1": {"0 to 25": 16, "25 to 50": 30, "50 to 75": 21, "75 to 100": 6, "100 to 125": 8, "125 to 150": 5, "150 to 175": 3, "175 to 200": 3, "200 to 225": 2, "225 to 250": 1, "over 250": 5}, "percent_of_heat_by_branch": {"1": 23, "2": 25, "3": 21, "4": 1, "5": 1, "6": 1, "7 to 36": 28}, "modes_that_carry_the_most_heat": [{"branch": 3, "at": "q = (0, 0, 1/9)", "equivalent_wavevectors": 2, "frequency_cm-1": 34, "speed_km_per_s": 5.7, "lifetime_ps": 27, "percent_of_heat": 2.2}, {"branch": 3, "at": "q = (0, 1/5, 1/9)", "equivalent_wavevectors": 4, "frequency_cm-1": 39, "speed_km_per_s": 5.2, "lifetime_ps": 20, "percent_of_heat": 2.1}, {"branch": 2, "at": "q = (1/9, 0, 0)", "equivalent_wavevectors": 2, "frequency_cm-1": 21, "speed_km_per_s": 3.6, "lifetime_ps": 64, "percent_of_heat": 1.9}, {"branch": 3, "at": "q = (1/9, 1/5, 1/9)", "equivalent_wavevectors": 8, "frequency_cm-1": 48, "speed_km_per_s": 5.1, "lifetime_ps": 11, "percent_of_heat": 1.9}, {"branch": 2, "at": "q = (0, 1/5, 1/9)", "equivalent_wavevectors": 4, "frequency_cm-1": 25, "speed_km_per_s": 3.4, "lifetime_ps": 37, "percent_of_heat": 1.6}, {"branch": 2, "at": "q = (1/9, 1/5, 0)", "equivalent_wavevectors": 4, "frequency_cm-1": 24, "speed_km_per_s": 3.4, "lifetime_ps": 38, "percent_of_heat": 1.6}, {"branch": 3, "at": "q = (1/9, 0, 1/9)", "equivalent_wavevectors": 4, "frequency_cm-1": 45, "speed_km_per_s": 5.2, "lifetime_ps": 15, "percent_of_heat": 1.6}, {"branch": 2, "at": "q = (0, 0, 1/9)", "equivalent_wavevectors": 2, "frequency_cm-1": 22, "speed_km_per_s": 3.6, "lifetime_ps": 50, "percent_of_heat": 1.6}], "heat_capacity_weighted_anharmonic_linewidth_percent_of_frequency": 1.7, "cubic_forces_at_classical_thermal_displacements_percent_of_harmonic": 23, "four_phonon_percent_of_heat_carrying_phonons_scattering": 8, "tunnelling_percent_of_conductivity": 5}, "structure": {"cell": {"a": 6.558, "b": 14.485, "c": 6.253}, "sites": [["K", "8j", 0.2361, 0.1764, 0], ["Na", "4a", 0, 0, 0.25], ["Al", "4b", 0.5, 0, 0.25], ["P", "8j", 0.1989, 0.4079, 0]], "relaxed_in": "r²SCAN+rVV10", "starting_structure": "a calculated one from the Materials Project"}, "ground_state": {"method": "r²SCAN+rVV10", "program": "dft", "energy_above_hull_meV_per_atom": 0, "magnetic_order": "none"}, "notes_on_the_results": {"notes": ["The conductivity would be 9% higher without four-phonon scattering, and 1% lower in the relaxation-time approximation.", "Our own correction for the longest sound waves, which phono3py's mesh samples poorly, gives 11% of the conductivity.", "The grains' walls are taken to scatter every phonon. The conductivity in grains includes 0.16 W/(m K) of tunnelling, which was calculated again with the walls' scattering added to the modes' widths. The values by axis within one grain include tunnelling.", "Tunnelling isn't calculated again for the mean values without four-phonon scattering and with one isotope of each element, but is held at 0.16 W/(m K).", "By the fitted force constants, the lowest optical mode at Γ is 92 cm⁻¹, moving the atoms mostly along c, with 100% of its kinetic energy on K; and the lowest mode of the waves that double the cell, at the zone-boundary point q = (0, 0, 1) ≡ (0, 1, 0), is 43 cm⁻¹, moving the atoms mostly along a, with 38% of its kinetic energy on P, 30% on K, 17% on Al and 15% on Na. A mode can be low because its atoms are heavy, so these shares needn't show which atom is held most loosely.", "A separate calculation of its harmonic spectrum, by frozen waves, found no imaginary mode at its own wavevectors."]}, "run_times": {"this_property": ["Drawing of randomly displaced supercells: 2 s on 4 vCPUs (AMD EPYC).", "r²SCAN+rVV10 single point, 122 runs: from 5 s (48 atoms, 4 k-points) to 21 s (60 atoms, 2×2×2 k-mesh) on 16 vCPUs, summing to 20 min.", "r²SCAN DFPT permittivity and Born charges with their ground state (12 atoms, 48 k-points, further k-points of its own for the field's response): 14 s on 16 vCPUs (AMD EPYC).", "phono3py and FourPhonon, phonon Boltzmann transport with three-phonon scattering and randomly sampled four-phonon processes, after a fit of force constants to given forces (12 atoms, 810 three-phonon q-points): 5.5 min on 16 vCPUs (AMD EPYC).", "Together these used 6.9 vCPU-hours."]}}